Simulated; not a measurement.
{"formula": "Mg2ZnO3", "space_group": "Cmc2_1", "property": "point defect", "of": {"defect": "N on O's site", "site": ["O", "4a", 0, 0.3329, 0.8865]}, "method": {"name": "HSE06 supercell at one k-point, with the atoms held where r²SCAN left them after a search in PBEsol, and corrected for its size, with a higher spin's energy counted from its closed shell's by a second code", "program": "VASP 6.6.1, with our DFT code for the band gap and the permittivities, our DFT code for the energy of a higher spin against its closed shell, and pydefect 0.10.1 for the correction", "known_error": "Only two deep acceptors' levels were checked, which were 0.06 and 0.13 eV deeper than measured. None of those checks against measurement had a state whose energy was counted from its closed shell's by a second code, as one is here."}, "notes": ["The remaining notes are on the crystal's structure and ground state.", "The gap in r²SCAN is typically 20 to 30% too narrow, by our tests."], "caution": "Some of these results are doubtful; see the notes after them.", "values": {"host_band_gap_eV": 4.3, "stable_charges": null, "transition_levels": [{"charges": "+3/+2", "above_valence_band_eV": null, "below_conduction_band_eV": null}, {"charges": "+2/+1", "above_valence_band_eV": null, "below_conduction_band_eV": null}, {"charges": "+1/0", "above_valence_band_eV": null, "below_conduction_band_eV": null}, {"charges": "0/-1", "above_valence_band_eV": 2.49, "below_conduction_band_eV": 1.8}]}, "structure": {"cell": {"a": 9.781, "b": 5.645, "c": 5.131}, "sites": [["Mg", "8b", 0.1663, 0.168, 0], ["Zn", "4a", 0, 0.3324, 0.4979], ["O", "4a", 0, 0.3329, 0.8865], ["O", "8b", 0.1677, 0.1648, 0.3856]], "relaxed_in": "r²SCAN", "starting_structure": "a calculated one from the Alexandria database"}, "ground_state": {"method": "r²SCAN", "program": "our DFT code", "energy_above_hull_meV_per_atom": 72, "magnetic_order": "none"}, "notes_on_the_results": {"notes": ["Charges from +3 to −1 were calculated, in a supercell of 72 atoms whose images lie 9.8 Å apart. There, at one mean-value k-point, away from Γ, VASP relaxed 19 defect structures with PBEsol, and then, with r²SCAN, the best at each charge that the defect held. A relaxation stops, often at its first step in the second functional, once it is predicted to gain under 4 meV more in the first or 8 meV in the second, and that gain is counted. One that runs out of steps may have up to 50 meV left. The size correction (after Kumagai and Oba) uses a static permittivity of 6.1 to 7.3 by axis. Of two sites it is on the one that is lowest at a charge of −1, by 0.31 eV in PBEsol. Its other charges were started only there, and on another site its levels may differ.", "VASP then ran HSE06 on five of the defect's structures and on the perfect cell, with the atoms held. Those are the states that were stable in r²SCAN or might become so, and the hybrid hasn't tested any other charge. The valence-band top is the perfect cell's highest level, moved by r²SCAN's step from its k-point to the true top, and the gap of 4.3 eV is HSE06's by our DFT code.", "The level (0/−1) lies 2.49 eV above the valence-band top and 1.80 eV below the conduction-band bottom.", "At a charge of −1, it has 2 Zn at 1.91 Å and 2 Mg at 1.96 Å, where O had 2 Mg at 1.96 Å and 2 Zn at 1.98 Å. At a charge of 0, with one unpaired electron and 75% of the atoms' spin on one N, it has 2 Zn at 1.94 to 1.97 Å and 2 Mg at 2.05 to 2.08 Å, where O had 2 Mg at 1.96 Å and 2 Zn at 1.98 Å. At a charge of +1, with two unpaired electrons and 66% of the atoms' spin on one N, it has 2 Zn at 1.96 to 2.04 Å and 2 Mg at 2.13 to 2.19 Å, where O had 2 Mg at 1.96 Å and 2 Zn at 1.98 Å. At a charge of +2, with one unpaired electron and 73% of the atoms' spin on one N, it has 1 O at 1.44 Å and 2 Zn at 2.01 to 2.06 Å, where O had 2 Mg at 1.96 Å and 2 Zn at 1.98 Å (of which 2 Mg are now 2.63 Å away), and lies 0.8 Å off the site, and one O atom has moved 0.9 Å towards the defect's site. At a charge of +3, with two unpaired electrons and 61% of the atoms' spin on one N, it has 1 O at 1.32 Å, where O had 2 Mg at 1.96 Å and 2 Zn at 1.98 Å (of which 2 Mg are now 3.09 Å away and 2 Zn are now 2.21 Å away), and lies 1.2 Å off the site, and one Zn atom has moved 0.8 Å away from the defect's site.", "Where a closed shell's last filled and first empty orbitals lay close in energy and were at least partly localised, our DFT code relaxed it in r²SCAN both without spin and as a triplet. For the charge of +3, where they lay 0.05 eV apart, the triplet was then relaxed in VASP too, and there it lies 1.08 eV lower than the closed shell, and so takes its place. Our DFT code then ran HSE06 on both spins, each held at its own structure in r²SCAN. The higher spin's energy is VASP's for the closed shell plus our DFT code's difference, and its atoms' spins are our DFT code's, by Hirshfeld's partition. In HSE06 the triplet at +3 is 1.12 eV lower than the closed shell, and takes its place. No state with opposed spins and no net moment was sought.", "At a charge of +3, HSE06 leaves a force of 1.4 eV/Å, net of any in the perfect cell, on an atom, so that state might gain up to some tenths of an eV by relaxing.", "Each charge's spin was chosen at a k-point that splits degenerate levels, and in PBEsol unless another came close there or a triplet was run as above, so a higher one may be the true one. Only the nearest neighbours are listed, so longer bonds may be left out.", "The charge +2 came out stable by no more than this method's error, so it may not be stable at all. In the study in r²SCAN, the last hole at a charge of +3 and +2 is bound hardly more deeply, if at all, than one that traps itself in the perfect crystal, which gains 0.38 eV with its self-interaction avoided. So it may belong or pass to the host, and those charges may not be stable. HSE06 often makes so wide a gap too narrow, by a few tenths of an eV or, in the widest, by over 2 eV, so levels may lie further from one edge or both than is given, and one just inside the true gap may be missed.", "With two or more holes, this defect may have a lower structure than the search found, since the atoms around it can then bond or move in more ways than were tried. So the values that this is likeliest to change aren't given, and the others are for the structures that were found.", "The remaining notes are on the crystal's structure and ground state.", "Another structure of this formula, one from the Materials Project in space group P-3m1, lies 38 meV per atom below the crystal."]}, "run_times": {"this_property": ["Our DFT code, r²SCAN single point (12 atoms, 72 k-points): 8 s on 4 vCPUs (AMD EPYC).", "Our DFT code, HSE06 single point (12 atoms, 36 k-points): 18 s on 16 vCPUs (AMD EPYC).", "Our DFT code, r²SCAN single point with band energies (12 atoms, 150 k-points, bands at 4 k-points): 12 s on 4 vCPUs (AMD EPYC).", "Our DFT code, r²SCAN DFPT Γ-point phonons, permittivity and Born charges with their ground state (12 atoms, 72 k-points, further k-points of its own for the field's response): 24 s on 16 vCPUs (AMD EPYC).", "pydefect, finite-size charge corrections, 28 runs: 2 to 4 s each on 4 vCPUs (AMD EPYC), summing to 70 s.", "Our DFT code, r²SCAN relaxation of a supercell's atoms, to compare its spins, 2 runs (72 atoms, 1 k-point): 72 s (3 steps) and 3.5 min (spin-polarised, 5 steps) on 4 vCPUs (Intel Xeon).", "Our DFT code, HSE06 single point of a supercell, to compare its spins, 2 runs (72 atoms, 1 k-point): 95 s and 2.4 min (spin-polarised) on 4 vCPUs (Intel Xeon).", "Its runs, timed or not, include those on the perfect crystal, and the semilocal search for the defect's structures."]}}